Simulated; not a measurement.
{"formula": "Mg2NF", "space_group": "I4_1/amd", "property": "point defect", "of": {"defect": "S on N's site"}, "method": {"name": "HSE06 supercell at one k-point, with the atoms held where r²SCAN left them after a search in PBEsol, and corrected for its size", "program": "VASP 6.6.1, with our DFT code for the band gap and the permittivities, and pydefect 0.10.1 for the correction", "known_error": "Twenty donors' levels were 0.13 eV from measured ones on average, but the eight deeper than 0.1 eV were 0.3 off and the worst 1.2."}, "notes": ["Charges from +1 to −1 were calculated, in a supercell of 72 atoms whose images lie 10.1 Å apart. There, at one mean-value k-point, away from Γ, VASP relaxed ten defect structures with PBEsol, and then, with r²SCAN, the best at each charge that the defect held. A relaxation stops, often at its first step in the second functional, once it is predicted to gain under 4 meV more in the first or 8 meV in the second, and that gain is counted. One that runs out of steps may have up to 50 meV left. The size correction (after Kumagai and Oba) uses a static permittivity of 9.0 to 12.5 by axis.", "Only the nearest neighbours are listed, so longer bonds may be left out.", "The remaining notes are on the crystal's structure and ground state.", "The gap in r²SCAN is typically 20 to 30% too narrow, by our tests."], "caution": "Some of these results are doubtful; see the notes after them.", "structure": {"origin_choice": 2, "cell": {"a": 4.173, "c": 10.054}, "sites": [["Mg", "8e", 0, 0.25, 0.0874], ["N", "4a", 0, 0.75, 0.125], ["F", "4b", 0, 0.25, 0.375]], "relaxed_in": "r²SCAN", "starting_structure": "a calculated one from the Materials Project"}, "values": {"host_band_gap_eV": 3.6, "stable_charges": [1, 0], "transition_levels": [{"charges": "+1/0", "above_valence_band_eV": 3.56, "below_conduction_band_eV": 0.04, "kind": "shallow donor"}]}, "ground_state": {"method": "r²SCAN", "program": "our DFT code", "energy_above_hull_meV_per_atom": 4, "magnetic_order": "none"}, "notes_on_the_results": {"notes": ["VASP then ran HSE06 on two of the defect's structures and on the perfect cell, with the atoms held. Those are the states that were stable in r²SCAN or might become so, and the hybrid hasn't tested any other charge. The valence-band top is the perfect cell's highest level, moved by r²SCAN's step from its k-point to the true top, and the gap of 3.6 eV is HSE06's by our DFT code.", "As the Fermi level rises through the gap, the defect's charge goes from +1 to 0. (+1/0) is shallow: no deeper state of its electron was found, and a hydrogen-like model with a calculated band mass of 0.31 free-electron masses binds it by roughly 0.042 eV. No negative state was found to be stable in the gap.", "Counting from the valence-band top, the study from r²SCAN's energies, in the same gap, has (+1/0) shallow, about 0.042 eV from the conduction-band bottom by a hydrogen-like model.", "At a charge of +1, it has 6 Mg at 2.33 to 2.49 Å, where N had 6 Mg at 2.13 Å.", "In HSE06 some of the charge is in a band at a charge of 0, so that state is left out.", "At a charge of −1 the extra electrons spread widely from each of the search's usual starting structures that settled in PBEsol, whose conduction band lies too low. So four distorted starting structures were relaxed again at a k-point where that band lies 1.06 eV higher. None gave a settled structure with those electrons localised in the gap. A DX centre isn't ruled out.", "These further numbers aren't settled. A state at a charge of 0 isn't counted, since some of the charge is in a band. If it is counted, then by HSE06's own states, at +1 and 0, (+1/0) lies 0.48 eV inside the conduction band. The energy of so spread an electron depends on the cell. At its one k-point, the perfect crystal's lowest empty level lies 0.82 eV above the conduction-band bottom, and the electron gains up to 0.17 eV by exchange with itself.", "A shallow level's depth isn't the hybrid's own, since the model takes its mass and permittivity from the study in r²SCAN. HSE06 often makes so wide a gap too narrow, by a few tenths of an eV or, in the widest, by over 2 eV, so levels may lie further from one edge or both than is given, and one just inside the true gap may be missed."]}, "run_times": {"this_property": ["Our DFT code, r²SCAN single point (8 atoms, 128 k-points): 5 s on 4 vCPUs (AMD EPYC).", "Our DFT code, HSE06 single point with band energies (8 atoms, 147 k-points, bands at 2 k-points): 20 s on 16 vCPUs (AMD EPYC).", "Our DFT code, r²SCAN single point with band energies (8 atoms, 243 k-points, bands at 4 k-points): 4 s on 4 vCPUs (AMD EPYC).", "Our DFT code, r²SCAN DFPT Γ-point phonons, permittivity and Born charges with their ground state (8 atoms, 200 k-points, further k-points of its own for the field's response): 12 s on 16 vCPUs (AMD EPYC).", "pydefect, finite-size charge corrections, 10 runs: 2 to 4 s each on 4 vCPUs, summing to 27 s.", "Its runs, timed or not, include those on the perfect crystal, and the semilocal search for the defect's structures."]}}